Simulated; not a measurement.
{"formula": "Ca3Pd3Zn2", "space_group": "Cmcm", "property": "plasma frequency and Fermi velocity", "method": {"name": "r²SCAN", "program": "The DFT code and BoltzTraP2 26.3.1", "known_error": "In our tests on 28 metals, its plasma frequencies missed the measured ones by 13% in the median and were mostly too high, most of all in the magnets Fe and FeSn, at 1.7 and 2.6 times the measured."}, "notes": ["BoltzTraP2 interpolated the bands from 303 irreducible k-points. The sums over the Fermi surface are at 300 K, without spin–orbit coupling. The plasma frequency is Drude's, unscreened. All electrons are taken to have one mean free path λ, which isn't calculated. Correlations that make electrons heavier are left out."], "structure": {"cell": {"a": 4.309, "b": 10.916, "c": 14.331}, "sites": [["Ca", "4c", 0, 0.138, 0.25], ["Ca", "8f", 0, 0.4203, 0.1086], ["Pd", "4c", 0, 0.8345, 0.25], ["Pd", "8f", 0, 0.1144, 0.04], ["Zn", "8f", 0, 0.2818, 0.5915]], "relaxed_in": "r²SCAN", "starting_structure": "a calculated one from the Alexandria database"}, "values": {"plasma_frequency_eV": 3.86, "rms_fermi_velocity_1e5_m_per_s": 5.79, "resistivity_times_mean_free_path_1e-16_ohm_m2": 20.9, "lowest_plasma_frequency_eV": 2.93, "highest_plasma_frequency_eV": 4.51, "resistivity_times_mean_free_path_along_best_axis_1e-16_ohm_m2": 17.2, "resistivity_times_mean_free_path_along_worst_axis_1e-16_ohm_m2": 33.3}, "ground_state": {"method": "r²SCAN", "program": "dft", "energy_above_hull_meV_per_atom": 36, "magnetic_order": "none"}, "notes_on_the_results": {"notes": ["The plasma frequency is 4.51 eV along c, 3.98 along a and 2.93 along b, with a root mean square of 3.86. On their own k-mesh, these sums have 0.36 states per eV and atom at the Fermi level.", "The resistivity times λ is 17.2 × 10⁻¹⁶ Ω m² along c, 18.0 along a and 33.3 along b, with a harmonic mean of 20.9."]}, "run_times": {"this_property": ["r²SCAN single point with band energies, 5 runs (16 atoms, 180 k-points): from 18 s (bands at 60 k-points) to 72 s (bands at 320 k-points) on 16 vCPUs (Intel Xeon), summing to 4.2 min.", "BoltzTraP2, band interpolation and Boltzmann transport, 3 runs (16 atoms): from 3 s (7 bands, 60 irreducible k-points) to 6 s (8 bands, 303 irreducible k-points) on 4 vCPUs (AMD EPYC), summing to 14 s.", "Together these used 69 vCPU-minutes."]}}